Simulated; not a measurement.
{"formula": "BaPdZnSn2", "space_group": "I-4m2", "property": "optical response and colour of a metal", "method": {"name": "r²SCAN", "program": "dft", "known_error": "In our tests on 21 metals, its reflectance near 633 nm missed the measured one by 4 percentage points in the median, but by 19 to 28 in copper, TiN and AuAl₂, and in an earlier test by 38 in VN."}, "notes": ["The spectrum is that of independent particles, without local fields or spin–orbit coupling. The free electrons' damping isn't calculated, but taken as 0.1 eV. The transitions between bands are smeared by 0.1 eV, and their lifetimes, which would smooth peaks and dips, are left out.", "A reflectance is a flat surface's at normal incidence, and the colour is that of its mirror reflection in daylight. They and ε are means over polarisations. The film is free-standing and has that mean ε, and the sunlight is AM1.5G. The sphere is far smaller than the wavelength, and a value for a range is a mean over photon energy.", "The lowest plasmon is taken as the first energy at which ε₁ rises through zero with an ε₂ under 2, or under 5 if that zero is sharp. The strongest peak of energy loss can lie far higher. Over 8 eV ε₁ often grazes zero, so the plasmon can be many eV wide, and another zero could have counted. Its energy hasn't been tested against measurement."], "values": {"unscreened_plasma_energy_of_free_electrons_eV": 4.77, "least_unscreened_plasma_energy_over_polarisations_eV": 4.64, "polarisation_of_plasmon_and_onset": "none, as they are those of the mean ε", "lowest_plasmon_eV": 11.53, "interband_onset_eV": null, "reflectance_percent": {"450 nm": 53, "550 nm": 56, "633 nm": 48, "650 nm": 47}, "permittivity_at_633_nm": {"ε1": 6.0, "ε2": 17}, "interband_ε2": {"0.5 eV": 48, "0.75 eV": 18, "1 eV": 12, "1.25 eV": 8.5, "1.5 eV": 10, "2 eV": 18, "3 eV": 9.2, "5 eV": 7.6}, "colour_CIELAB": {"L*": 79, "a*": -6, "b*": 2, "C*": 6}, "sunlight_absorbed_by_an_opaque_piece_percent": 45, "daylight_through_a_10_nm_film_percent": 22, "width_of_hyperbolic_range_eV": 0.0, "absorption_of_a_small_sphere_in_water_um2_per_um3": {"400 to 700 nm": 18, "700 to 1350 nm": 8.8}, "mean_interband_ε2_from_800_to_2500_nm": 16}, "structure": {"cell": {"a": 4.713, "c": 11.395}, "sites": [["Ba", "2a", 0, 0, 0], ["Pd", "2c", 0, 0.5, 0.25], ["Zn", "2d", 0, 0.5, 0.75], ["Sn", "4e", 0, 0, 0.3684]], "relaxed_in": "r²SCAN", "starting_structure": "a calculated one from the Alexandria database"}, "ground_state": {"method": "r²SCAN", "program": "dft", "energy_above_hull_meV_per_atom": 67, "magnetic_order": "none"}, "notes_on_the_results": {"notes": ["The free electrons' plasma energy is 4.77 eV (4.6 across c and 5.0 along c). The mean ε₁ first rises through zero at 1.34 eV, but with an ε₂ of 9.2 that is too damped to count as a plasmon. The lowest zero that is sharp, or has little loss, is the plasmon at 11.53 eV.", "Up to 8 eV, the mean ε₂ of the transitions between bands has local peaks of 49 at 0.5 eV and 22 at 2.2 eV. It is already over 1 at 0.3 eV, the lowest energy that is looked at, so no onset is given. A clear window, in which it stays under 1 just above the plasmon, is looked for only where the plasmon lies under 5 eV.", "At 633 nm, depending on the polarisation, it reflects 46% across c and 51% along c, a contrast of 5 points.", "Between 0.5 and 5 eV, a small sphere of it in water absorbs with its most prominent peak at 1.32 eV, where its cross-section for each volume is 14 μm² per μm³ and ε is −4.1 + 8.6i for the polarisation that absorbs most. By 5 eV that cross-section has risen further, to 68. The sphere's plasmon needs ε₁ near −3.5 and a small ε₂.", "From 3.29 eV to 3.54 eV, ε₁ is negative for one polarisation and positive for another, and that is the widest of several such stretches. But to count as hyperbolic it has to be larger in size than ε₂ in both, and no such range is 0.05 eV wide. Within that stretch it comes nearest at 3.40 eV, where ε is −0.76 + 9.3i across c and 0.58 + 9.2i along c."]}, "run_times": {"this_property": ["r²SCAN single point with independent-particle optics (5 atoms, 512 k-points, 81 bands, k·p interpolation between the k-points): 1.8 min on 4 vCPUs (Intel Xeon)."]}}